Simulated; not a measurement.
{"material": "A monolayer of NbOI₂, of NbOI₂'s type, at +4% biaxial strain", "series": ["A monolayer of NbOI₂: the biaxial strain changes"], "method": "Plane-wave PAW DFT in VASP, with static nuclei and a dipole correction, for a free-standing layer. It's relaxed in r²SCAN+rVV10 at 700 eV and 8×4 k-points, and everything is relaxed again in each of r²SCAN, PBEsol and LDA. The strain is from each method's own relaxed lattice (positive is tensile), and is held. No larger cell was tried, so an antipolar or other form could lie lower. HSE06 gives single points on the r²SCAN+rVV10 structures, at 450 eV and 6×4 k-points. Levels are generalised Kohn–Sham ones, on the mesh and the lines of symmetry, or for HSE06 on its mesh and at the main method's edges and valleys. Spin–orbit coupling is left out unless it's named, and starts with spin were tried in r²SCAN+rVV10. The layer's type of structure is assumed, and it may never have been made in that form. The polar form is tested by shaking it and relaxing it again without symmetry, in one cell. A reversal is the same in every cell, on the polar form's lattice. Its path is a climbing-image elastic band without symmetry, by way of the lowest of several forms that lie midway between the polarities. Any other of those that lies under that band's top gets a band too, and the lowest top, to within 1%, is the barrier. It's tested for a lower way beside it, by its curvatures or, if it's a midway form, by a shake. HSE06's barrier is only the highest of its energies at the summits and wells of r²SCAN+rVV10's path, and not its own saddle's. Real layers switch by nuclei and moving walls, so the barrier gives no coercive field or Curie temperature. The FFT grids are set by hand, so that compared runs share them, and VASP warns wherever one is under its accurate size.", "definitions": "The layer has metal–oxygen chains along x, which halogens bridge along y, in a rectangular cell of 8 atoms. Its polar shift is the metals' along x, from midway between their oxygens. The pairing is the difference between the long and short metal–metal distances along y. The polarisation is the dipole per area, from Berry phases on the straight way from no shift, and the effective charge is a metal's share of that dipole over the shift. The barrier is the top of the path over the polar form, with that form's lattice held.", "known_errors": ["Against measurements, r²SCAN+rVV10's mean absolute error, as a share of their mean, is 0.4% for lattice constants (16 values; 8% in changes between like cases, with 15 of 16 the right way; mark met); 21% for polar displacements in the types of NbOI₂ and CuInP₂S₆ (8 values, mostly too low; 33% in changes between like cases, with 5 of 5 the right way; mark missed); 5% for the metals' pairing in NbOI₂'s type (3 values, mostly too high; 16% in changes between like cases, with 3 of 3 the right way; mark met); and it's right on whether one cell is polar, antipolar or centred for 17 of 17 compounds (mark met). The marks are our own, and were set beforehand. Nearly all those measurements are of bulk crystals, and some at room temperature. They don't include the lattices of SnS, SnSe, GeS or GeSe, on which the methods differ far more.", "Polarisations and barriers weren't checked against measurements. In an early sample of these monolayers, r²SCAN+rVV10's barriers differ from the RPA's by 4.6% (4 cases, mostly above, and 8% at worst). A barrier depends steeply on the lattice. Repeats with other shakes and four times the search found no lower form, and moved the relaxed barriers by up to 0.2 meV a cell in SnS, GeSe and In₂Se₃, and 2.5 meV (0.9%) in CuInP₂S₆.", "In an early sample, Quantum ESPRESSO differs from VASP by 0.1% (2 cases, mostly below, and 0.8% at worst) in the polarisation, and 3.0% (2 cases, and 47% at worst) in the barrier. Each such percentage is the sum of the differences' sizes over the sum of the values'. A later case can differ by more than the sample's worst.", "Band edges and gaps weren't checked against measurements. These methods' gaps, HSE06's included, are usually under a free layer's quasiparticle gap."], "verdict": {"r²SCAN+rVV10": "The polar form is a local minimum.", "r²SCAN": "The polar form is a local minimum.", "PBEsol": "The polar form is a local minimum.", "LDA": "The polar form is a local minimum.", "methods_agree_on_whether_it_has_a_stable_polar_form": "yes"}, "form_relaxed_from_a_polar_start": {"r²SCAN+rVV10": {"lattice_A": [4.05, 7.812], "thickness_A": 4.49, "polar_shift_A": 0.242, "pairing_A": 1.306}, "r²SCAN": {"lattice_A": [4.072, 7.852], "thickness_A": 4.49, "polar_shift_A": 0.261, "pairing_A": 1.306}, "PBEsol": {"lattice_A": [4.014, 7.765], "thickness_A": 4.45, "polar_shift_A": 0.21, "pairing_A": 1.271}, "LDA": {"lattice_A": [3.987, 7.698], "thickness_A": 4.43, "polar_shift_A": 0.186, "pairing_A": 1.259}, "r²SCAN+rVV10_bonds_A": ["Nb: 1 O at 1.78, 1 O at 2.27, 2 I at 2.78, 2 I at 2.93"], "tension_along_x_and_y_N_per_m": {"r²SCAN+rVV10": [2.74, 2.66], "r²SCAN": [2.43, 2.58], "PBEsol": [2.72, 2.53], "LDA": [3.85, 2.66]}, "polarisation_pC_per_m": {"r²SCAN+rVV10": 202.0, "r²SCAN": 210.0, "PBEsol": 188.0, "LDA": 173.0, "HSE06": 197.0}, "effective_charge_e": {"r²SCAN+rVV10": 8.2, "r²SCAN": 8.0, "PBEsol": 8.7, "LDA": 8.9, "HSE06": 8.0}, "gap_eV": {"r²SCAN+rVV10": 1.371, "r²SCAN": 1.412, "PBEsol": 0.966, "PBEsol with spin–orbit coupling": 0.96, "LDA": 0.855, "HSE06": 2.048}, "valence_and_conduction_edges_against_the_vacuum_above_eV": {"r²SCAN+rVV10": [-5.494, -4.122], "r²SCAN": [-5.481, -4.07], "PBEsol": [-5.205, -4.239], "PBEsol with spin–orbit coupling": [-5.175, -4.215], "LDA": [-5.38, -4.525], "HSE06": [-5.874, -3.827]}, "their_places": {"r²SCAN+rVV10": ["X", "Y"], "PBEsol with spin–orbit coupling": ["X", "Γ"], "HSE06": ["X", "Y"]}}, "other_forms'_energies_on_that_lattice_meV_per_cell": {"with no polar shift": {"r²SCAN+rVV10": 338.51, "r²SCAN": 422.43, "PBEsol": 209.42, "LDA": 139.06, "HSE06": 479.86}, "with the cell's two metals shifted opposite ways": {"r²SCAN+rVV10": 16.93, "r²SCAN": 18.71, "PBEsol": 11.51, "LDA": 8.79}}, "reversal_with_the_lattice_held": {"barrier_meV_per_cell": {"r²SCAN+rVV10": 170.83, "r²SCAN": 212.63, "PBEsol": 105.78, "LDA": 70.44, "HSE06": 240.47}, "methods_agree_that_the_top_is_above_the_polar_form": "yes", "route": {"r²SCAN+rVV10": "By the form with the cell's two metals shifted opposite ways, with a top on each side of that.", "r²SCAN": "By the form with the cell's two metals shifted opposite ways, with a top on each side of that.", "PBEsol": "By the form with the cell's two metals shifted opposite ways, with a top on each side of that.", "LDA": "By the form with the cell's two metals shifted opposite ways, with a top on each side of that."}, "r²SCAN+rVV10_path": {"note": "The second half is the first one's image.", "distance_over_all_atoms_A": [0.0, 0.06, 0.16, 0.25, 0.38, 0.48], "energy_meV_per_cell": [0.0, 8.0, 97.4, 170.8, 51.6, 16.9], "polar_shift_A": [0.24, 0.23, 0.18, 0.12, 0.03, 0.0], "bonds_at_the_top_A": ["Nb: 1 O at 1.78, 1 O at 2.27, 2 I at 2.78, 2 I at 2.93", "Nb: 1 O at 2.02, 1 O at 2.03, 2 I at 2.78, 1 I at 2.92, 1 I at 2.93"], "largest_force_left_at_the_top_eV_per_A": 0.004}}, "r²SCAN+rVV10_structure_relaxed_from_a_polar_start": {"cell_A": [[4.0496, 0.0, 0.0], [0.0, 7.8116, 0.0], [0.0, 0.0, 19.0]], "fractional_positions": {"Nb": "0.0585 0.7918 0.5000; 0.0585 0.2082 0.5000", "O": "0.4986 0.7891 0.5000; 0.4986 0.2109 0.5000", "I": "0.9993 0.0000 0.6183; 0.9993 0.0000 0.3817; 0.9945 0.5000 0.5962; 0.9945 0.5000 0.4038"}}, "run_times": ["r²SCAN+rVV10 relaxation in VASP, 4 runs (8 atoms): 846 to 1,819 s each on 32 vCPUs (AMD EPYC, Intel Xeon).", "r²SCAN+rVV10 relaxation in VASP, 5 runs (8 atoms): 365 to 1,803 s each on 16 vCPUs (AMD EPYC, Intel Xeon).", "r²SCAN+rVV10 single point and bands in VASP (8 atoms): 380 s on 32 vCPUs (AMD EPYC).", "r²SCAN+rVV10 elastic band in VASP, 2 runs (8 atoms): 2,107 to 5,657 s each on 32 vCPUs (AMD EPYC).", "r²SCAN+rVV10 Berry phases in VASP (8 atoms): 1,101 s on 32 vCPUs (Intel Xeon).", "r²SCAN relaxation in VASP, 3 runs (8 atoms): 655 to 1,728 s each on 16 vCPUs (AMD EPYC).", "r²SCAN single point and bands in VASP (8 atoms): 560 s on 32 vCPUs (AMD EPYC).", "r²SCAN relaxation in VASP, 3 runs (8 atoms): 456 to 758 s each on 32 vCPUs (AMD EPYC).", "r²SCAN elastic band in VASP, 3 runs (8 atoms): 1,865 to 2,055 s each on 32 vCPUs (AMD EPYC).", "r²SCAN Berry phases in VASP (8 atoms): 935 s on 32 vCPUs (AMD EPYC).", "PBEsol relaxation in VASP, 4 runs (8 atoms): 375 to 1,890 s each on 8 vCPUs (AMD EPYC, Intel Xeon).", "PBEsol single point and bands in VASP (8 atoms): 484 s on 16 vCPUs (AMD EPYC).", "PBEsol single point and bands with spin–orbit coupling in VASP (8 atoms): 1,783 s on 32 vCPUs (AMD EPYC).", "PBEsol relaxation in VASP, 3 runs (8 atoms): 721 to 918 s each on 16 vCPUs (AMD EPYC, Intel Xeon).", "PBEsol elastic band in VASP, 2 runs (8 atoms): 1,930 to 2,191 s each on 32 vCPUs (AMD EPYC, Intel Xeon).", "PBEsol Berry phases in VASP (8 atoms): 962 s on 16 vCPUs (AMD EPYC).", "LDA relaxation in VASP, 4 runs (8 atoms): 451 to 2,030 s each on 8 vCPUs (AMD EPYC, Intel Xeon).", "LDA single point and bands in VASP (8 atoms): 480 s on 16 vCPUs (Intel Xeon).", "LDA relaxation in VASP, 3 runs (8 atoms): 528 to 1,528 s each on 16 vCPUs (AMD EPYC, Intel Xeon).", "LDA elastic band in VASP, 2 runs (8 atoms): 1,366 to 1,947 s each on 32 vCPUs (AMD EPYC).", "LDA Berry phases in VASP (8 atoms): 847 s on 16 vCPUs (Intel Xeon).", "HSE06 single point in VASP, 4 runs (8 atoms): 1,512 to 3,879 s each on 32 vCPUs (AMD EPYC, Intel Xeon).", "r²SCAN+rVV10 single points with spin in VASP (8 atoms): 947 s on 32 vCPUs (Intel Xeon).", "r²SCAN+rVV10 single points with spin in VASP (8 atoms): 1,722 s on 16 vCPUs (AMD EPYC).", "HSE06 Berry phases in VASP (8 atoms): 2,529 s on 16 vCPUs (AMD EPYC)."]}